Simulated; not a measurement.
{"formula": "Ag2HgGeTe2S2", "space_group": "C2", "property": "second-order optical susceptibility", "method": {"name": "r²SCAN perturbation theory to third order, for the electrons at low frequency with the ions held, on the structure from r²SCAN+rVV10", "program": "The DFT code, with our own scripts for the figures over directions", "known_error": "The error of these figures isn't known, since our tests against measurement counted no such run."}, "notes": ["The response has local fields but no excitons, and keeps r²SCAN's own gap, which is about 0.4 eV on its k-mesh, though a mesh can miss the band edges.", "The values leave out spin–orbit coupling.", "The remaining notes are on the crystal's structure and ground state.", "r²SCAN+rVV10 puts Cu's and Ag's filled d levels too high, so such a compound's gap is typically 0.6 to 1.1 eV too narrow, and can close.", "With spin–orbit coupling a gap in r²SCAN+rVV10 is usually too narrow, so it needn't be nearer the real one than the gap without."], "caution": "Some of these results are doubtful; see the notes after them.", "values": {"powder_d_pm_per_V": null, "largest_d_with_pump_and_harmonic_polarised_alike_pm_per_V": null}, "structure": {"cell": {"a": 13.286, "b": 5.929, "c": 5.912, "beta": 114.69}, "sites": [["Ag", "4c", 0.245, 0, 0.3191], ["Hg", "2a", 0, 0.4226, 0], ["Ge", "2b", 0, 0.9197, 0.5], ["Te", "4c", 0.139, 0.1829, 0.8427], ["S", "4c", 0.1063, 0.7268, 0.3582]], "relaxed_in": "r²SCAN+rVV10", "starting_structure": "a calculated one from the Open Quantum Materials Database"}, "ground_state": {"method": "r²SCAN+rVV10", "program": "dft", "energy_above_hull_meV_per_atom": 47, "magnetic_order": "none"}, "notes_on_the_results": {"notes": ["This run failed a check, so its figures are only in these notes, as calculated, and aren't given as values. In r²SCAN+rVV10 the least direct gap is only 0.43 eV, under our limit of 0.7 eV, below which a response of third order depends strongly on the gap, and may not be converged.", "d = χ⁽²⁾/2 in pm/V, with x along a, y along b and z normal to both: d₂₃ = +392, d₂₂ = +320, d₁₆ = +191, d₁₄ = +104, and symmetry gives the rest.", "Kurtz and Perry's root mean square over orientations, as for a powder, is 371 pm/V. With the pump and its harmonic polarised alike, d reaches 579 pm/V, at θ = 47° from z and φ = 66° from x.", "The electrons' refractive index at low frequency is 3.121 for light polarised at θ = 48° from z and φ = 180° from x; 3.270 along b; 3.321 at θ = 42° from z and φ = 0° from x (x lies along a, and z is normal to a and b). Miller's ratio, the powder's d over the cube of the mean susceptibility of 9.49, is 0.435 pm/V. The run bounds its own numerical error at 1.14 pm/V in an entry of d."]}, "run_times": {"this_property": ["r²SCAN DFPT Raman tensors and χ⁽²⁾ with their ground state (8 atoms, 4×4×4 k-mesh, 9×9×9 k-mesh for the density and further k-points of its own for the field's response): 24 min on 16 vCPUs (AMD EPYC)."]}}